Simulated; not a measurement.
{"formula": "HfRuC", "space_group": "P-62m", "property": "Mössbauer parameters", "of": {"nucleus": "99Ru"}, "method": {"name": "r²SCAN", "program": "dft", "known_error": "In our tests its isomer shifts missed 11 measured ones by 0.06 mm/s on average, of a range of 1.9."}, "notes": ["The parameters are for atoms at rest. Velocities are for the γ ray of 89.4 keV. The coupling is eQVzz, for the excited level's tabulated quadrupole moment Q of +231 mb (Stone, IAEA, INDC(NDS)-0833, 2021).", "The isomer shift is against Ru metal, from the density at the nucleus by a straight line that is fitted to the measured shifts of 11 sites. Four of those are complex ions, which we calculated in salts of our own choice. We haven't compared this nucleus's calculated couplings with measured ones.", "Spin–orbit coupling is left out, which can move the gradients at and beside Hf. In our tests it moved some heavy elements' by next to nothing, and Bi's in Bi₂Se₃ by over half."], "caution": "Some of these results are doubtful; see the notes after them.", "structure": {"cell": {"a": 6.274, "c": 3.268}, "sites": [["Hf", "3f", 0.4132, 0, 0], ["Ru", "3g", 0.7603, 0, 0.5], ["C", "1a", 0, 0, 0], ["C", "2d", "1/3", "2/3", 0.5]], "relaxed_in": "r²SCAN", "starting_structure": "a guess, made by putting other elements into a known structure and scaling its cell"}, "values": {"sites": {"Ru": {"isomer_shift_mm_per_s": -0.31, "quadrupole_coupling_mm_per_s": 0.06, "Vzz_1e21_V_per_m2": 0.75, "asymmetry": 0.64, "Vzz_axis": "along c"}}}, "ground_state": {"method": "r²SCAN", "program": "dft", "energy_above_hull_meV_per_atom": 385, "magnetic_order": "none"}, "notes_on_the_results": {"notes": ["At Ru, a coarser mesh of k-points changes the quadrupole coupling by 0.01 mm/s.", "By Löwdin's projections, Ru's d orbitals hold 7.25 electrons, and dxy + dx²−y² − (dxz + dyz)/2 − dz² is −0.12, with z along the axis of Vzz. These counts move charge from anions to cations, so they compare only between sites with like neighbours, and to about 0.03 electron. A positive imbalance makes Vzz more positive, but uneven p orbitals, which aren't counted, often outweigh it."]}, "run_times": {"this_property": ["r²SCAN single point with electric field gradients (9 atoms, 4,225 k-points): 23 s on 16 vCPUs (AMD EPYC).", "r²SCAN single point with electric field gradients (9 atoms, 1,900 k-points): 42 s on 4 vCPUs (AMD EPYC).", "r²SCAN single point (9 atoms, 960 k-points): 35 s on 4 vCPUs (AMD EPYC).", "Together these used 11 vCPU-minutes."]}}